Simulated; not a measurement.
{"formula": "CaP2S6", "space_group": "C2/c", "property": "lattice thermal conductivity", "of": {"temperature_K": 300}, "method": {"name": "the phonons' Boltzmann equation with three-phonon, four-phonon and isotope scattering, and wave-like tunnelling between branches, on forces from r²SCAN", "program": "The DFT code, phono3py 4.13 and FourPhonon 1.3, with our own scripts for the force constants", "known_error": "In our test of r²SCAN near 300 K on 44 crystals that are bonded in three dimensions, it lay typically 13% above single crystals' measured values and 50% above polycrystals', and one in ten was off by a factor of 2."}, "notes": ["The crystal is taken as perfectly ordered, and any mixing of its elements on one kind of site, as in a solid solution, would usually lower the conductivity, and greatly if their masses differ widely.", "The conductivity is a mean over directions, for the perfect lattice as it is at 0 K, whether or not that survives to this temperature.", "The force constants were fitted to the forces in 78 randomly displaced supercells, with Born charges found by perturbation theory with r²SCAN.", "The strongest bonds set the cubic forces' share, which says little of a loosely held atom.", "The carriers' medians are weighted by the heat that each mode carries, and that of the free path needn't be the product of the other two. These medians follow whichever modes still carry the heat, so more scattering can raise them.", "The carriers' speed along a direction is only its part that way, and the figures that name no direction are of the mean.", "Branches are counted from the lowest at each wavevector.", "The phonons' mesh has 450 wavevectors, and a listed mode's share of the heat is that of all its equivalent wavevectors together. The modes nearest Γ also stand for the longer waves that the mesh misses, so their shares, and those of the lowest frequencies, depend on the mesh.", "Tunnelling between branches is in the conductivity, and is left out of the shares of the heat and of the medians.", "An element's sites are numbered in the order in which the structure lists them.", "Wavevectors q are in the reciprocal axes of the conventional cell.", "The remaining notes are on the crystal's structure and ground state.", "The gap in r²SCAN is typically 20 to 30% too narrow, by our tests."], "structure": {"cell": {"a": 12.207, "b": 12.173, "c": 5.93, "beta": 103.18}, "sites": [["Ca", "4e", 0, 0.1313, 0.25], ["P", "8f", 0.21, 0.4216, 0.2524], ["S", "8f", 0.1209, 0.0803, 0.6998], ["S", "8f", 0.134, 0.2908, 0.0971], ["S", "8f", 0.1469, 0.434, 0.5568]], "relaxed_in": "r²SCAN", "starting_structure": "a calculated one from the Alexandria database"}, "values": {"conductivity_W_per_m_K": 1.1, "conductivity_by_axis_W_per_m_K": {"a": 0.87, "b": 0.84, "c": 1.7}, "isotopically_pure_conductivity_W_per_m_K": 1.1, "conductivity_in_100_nm_grains_W_per_m_K": 0.99, "conductivity_by_axis_within_one_100_nm_grain_W_per_m_K": {"a": 0.76, "b": 0.71, "c": 1.5}, "frequency_below_which_heat_is_carried_in_100_nm_grains_cm-1": {"50%": 61, "90%": 442}, "percent_of_heat_by_the_lowest_three_branches_in_100_nm_grains": 48, "lattice_thermal_diffusivity_mm2_per_s": 0.76, "isochoric_heat_capacity_MJ_per_m3_K": 1.48, "heat_carriers": {"median_free_path_nm": 4.7, "median_speed_km_per_s": 2.0, "median_lifetime_ps": 2.6, "percent_of_heat_capacity_that_carries_half_the_heat": 2.1}, "heat_carriers_along_the_best_direction": {"median_speed_km_per_s": 1.7, "median_lifetime_ps": 1.6, "percent_of_heat_capacity_that_carries_half_the_heat": 3.6}, "heat_carriers_along_the_worst_direction": {"median_speed_km_per_s": 1.7, "median_lifetime_ps": 5.3, "percent_of_heat_capacity_that_carries_half_the_heat": 0.32}, "frequency_below_which_heat_is_carried_cm-1": {"50%": 46, "90%": 427}, "percent_of_heat_by_frequency_cm-1": {"0 to 100": 69, "100 to 200": 10, "200 to 300": 5, "300 to 400": 2, "400 to 500": 9, "500 to 600": 5, "over 600": 1}, "percent_of_heat_by_branch": {"1": 19, "2": 20, "3": 16, "4": 4, "5": 3, "6": 2, "7 to 54": 36}, "modes_that_carry_the_most_heat": [{"branch": 1, "at": "q = (1/5, 0, 0)", "equivalent_wavevectors": 2, "frequency_cm-1": 10, "speed_km_per_s": 2.7, "lifetime_ps": 55, "percent_of_heat": 3.3}, {"branch": 3, "at": "q = (0, 1/5, 0)", "equivalent_wavevectors": 2, "frequency_cm-1": 22, "speed_km_per_s": 4.0, "lifetime_ps": 22, "percent_of_heat": 2.9}, {"branch": 2, "at": "q = (1/5, 1/5, 0)", "equivalent_wavevectors": 4, "frequency_cm-1": 19, "speed_km_per_s": 2.5, "lifetime_ps": 24, "percent_of_heat": 2.1}, {"branch": 1, "at": "q = (0, 0, 1/9)", "equivalent_wavevectors": 2, "frequency_cm-1": 11, "speed_km_per_s": 2.1, "lifetime_ps": 42, "percent_of_heat": 1.7}, {"branch": 2, "at": "q = (0, 1/5, 0)", "equivalent_wavevectors": 2, "frequency_cm-1": 13, "speed_km_per_s": 2.3, "lifetime_ps": 38, "percent_of_heat": 1.6}, {"branch": 3, "at": "q = (1/5, 0, 0)", "equivalent_wavevectors": 2, "frequency_cm-1": 25, "speed_km_per_s": 4.3, "lifetime_ps": 10, "percent_of_heat": 1.6}, {"branch": 3, "at": "q = (0, 0, 1/9)", "equivalent_wavevectors": 2, "frequency_cm-1": 30, "speed_km_per_s": 3.9, "lifetime_ps": 11, "percent_of_heat": 1.6}, {"branch": 2, "at": "q = (1/5, 0, −1/9)", "equivalent_wavevectors": 2, "frequency_cm-1": 24, "speed_km_per_s": 3.3, "lifetime_ps": 16, "percent_of_heat": 1.5}], "heat_capacity_weighted_anharmonic_linewidth_percent_of_frequency": 3.6, "cubic_forces_at_classical_thermal_displacements_percent_of_harmonic": 17, "four_phonon_percent_of_heat_carrying_phonons_scattering": 15, "tunnelling_percent_of_conductivity": 20}, "ground_state": {"method": "r²SCAN", "program": "dft", "energy_above_hull_meV_per_atom": 90, "magnetic_order": "none"}, "notes_on_the_results": {"notes": ["The conductivity would be 15% higher without four-phonon scattering, and unchanged in the relaxation-time approximation.", "Our own correction for the longest sound waves, which phono3py's mesh samples poorly, gives 9% of the conductivity.", "The grains' walls are taken to scatter every phonon. The conductivity in grains includes 0.23 W/(m K) of tunnelling, which was calculated again with the walls' scattering added to the modes' widths. The values by axis within one grain include tunnelling.", "Tunnelling isn't calculated again for the mean values without four-phonon scattering and with one isotope of each element, but is held at 0.23 W/(m K).", "By the fitted force constants, the lowest optical mode at Γ is 49 cm⁻¹, with 47% of its kinetic energy on S (21% on S2 and 13% on S3), 36% on Ca and 17% on P; and the lowest mode of the waves that double the cell, at q = (0, 0, 1/2), is 27 cm⁻¹, with 55% of its kinetic energy on S (24% on S1 and 23% on S2), 33% on Ca and 11% on P. Under 40 cm⁻¹ the fit can be off by tens of cm⁻¹, and can hide a weak instability. A mode can be low because its atoms are heavy, so these shares needn't show which atom is held most loosely.", "A separate calculation of its harmonic spectrum, by frozen waves, found no imaginary mode at its own wavevectors."]}, "run_times": {"this_property": ["Drawing of randomly displaced supercells: 1 s on 4 vCPUs (AMD EPYC).", "r²SCAN single point, 82 runs: from 4 s (54 atoms, 4 k-points) to 32 s (90 atoms, 9 k-points) on 16 vCPUs, summing to 19 min.", "r²SCAN DFPT permittivity and Born charges with their ground state (18 atoms, 40 k-points, further k-points of its own for the field's response): 29 s on 16 vCPUs (Intel Xeon).", "phono3py and FourPhonon, phonon Boltzmann transport with three-phonon scattering and randomly sampled four-phonon processes, after a fit of force constants to given forces (18 atoms, 450 three-phonon q-points): 5.4 min on 16 vCPUs (AMD EPYC).", "Together these used 6.6 vCPU-hours."]}}